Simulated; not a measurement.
{"formula": "Au5Ga2Sb2", "space_group": "P-1", "property": "Mössbauer parameters", "of": {"nucleus": "121Sb"}, "method": {"name": "r²SCAN", "program": "dft", "known_error": "In our tests its isomer shifts missed 16 measured ones by 0.5 mm/s on average, and its quadrupole couplings missed 83 measured ones of various elements, three of them Sb's, by 10% in the median."}, "notes": ["The parameters are for atoms at rest. Velocities are for the γ ray of 37.13 keV. The coupling is eQVzz, for the ground level's tabulated quadrupole moment Q of −543 mb (Stone, IAEA, INDC(NDS)-0833, 2021).", "The isomer shift is against InSb, from the density at the nucleus by a straight line that is fitted to the measured shifts of 16 sites. In our tests that line put InSb itself at +0.47 mm/s, and not at zero. How well it ranks similar crystals hasn't been tested.", "Spin–orbit coupling is left out, which can move the gradients at and beside Au and Sb. In our tests it moved some heavy elements' by next to nothing, and Bi's in Bi₂Se₃ by over half."], "structure": {"cell": {"a": 4.054, "b": 6.799, "c": 7.104, "alpha": 91.27, "beta": 106.91, "gamma": 98.09}, "sites": [["Au", "1a", 0, 0, 0], ["Au", "2i", 0.3211, 0.2988, 0.5304], ["Au", "2i", 0.4186, 0.686, 0.0526], ["Ga", "2i", 0.0152, 0.5303, 0.2575], ["Sb", "2i", 0.3312, 0.912, 0.7081]], "relaxed_in": "r²SCAN", "starting_structure": "a calculated one from the Alexandria database"}, "values": {"sites": {"Sb": {"isomer_shift_mm_per_s": -2.43, "quadrupole_coupling_mm_per_s": 3.55, "Vzz_1e21_V_per_m2": -8.1, "asymmetry": 0.57, "Vzz_axis": "at 74° to its shortest bond (to Au)"}}}, "ground_state": {"method": "r²SCAN", "program": "dft", "energy_above_hull_meV_per_atom": 66, "magnetic_order": "none"}, "notes_on_the_results": {"notes": ["By Löwdin's projections, Sb's valence shell holds 1.83 s and 3.41 p electrons, of which the p orbital along the axis of Vzz holds 1.20 electrons, and the two across it 1.11 each on average. These counts move charge from anions to cations, so they compare only between sites with like neighbours, and to about 0.03 electron. In our tests an imbalance of under 0.2 electron followed the gradient poorly. In a few test crystals an s electron was worth about −19 mm/s of shift, and a p electron +1."]}, "run_times": {"this_property": ["r²SCAN single point with electric field gradients, 2 runs (9 atoms): 34 s (1,152 k-points) and 64 s (2,352 k-points) on 16 vCPUs (AMD EPYC).", "r²SCAN single point (9 atoms, 520 k-points): 27 s on 16 vCPUs (AMD EPYC).", "Together these used 33 vCPU-minutes."]}}